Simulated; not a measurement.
{"formula": "Rb3Mn2Br2Cl5", "space_group": "I4/mmm", "property": "phonon spectrum", "method": {"name": "harmonic phonons by finite displacements in r²SCAN+U+rVV10", "program": "The DFT code for the forces and phonopy 4.13 for the interpolation, with our own scripts for the force constants and sums", "known_error": "In our tests of r²SCAN on magnetic insulators, mostly with a U, the highest optical frequency at Γ, without any longitudinal shift, was typically 1% from the measured one and at worst 35% (17 crystals), and the entropy, which lacks the spins' part, up to 22% too low (4)."}, "notes": ["The force constants are from frozen waves at 5 distinct wavevectors, on a superlattice that is at least 10 Å across.", "Its magnetic state has less symmetry than its space group, as has any distortion that comes with it, which can split modes, and where it makes two kinds of one named point, the softer is listed.", "The LO–TO splitting is from Born charges and ε∞ found by perturbation theory with PBEsol+U, on the crystal as relaxed in PBEsol+U, with a U of 3.9 eV on Mn, so the longitudinal modes and the highest frequency are less sure than the rest.", "The optical frequencies at Γ are without the shift of the longitudinal modes.", "The sums over the modes are given whether or not the crystal survives to each temperature, and leave out anharmonicity, thermal expansion and the spins' part.", "An instability between the calculated wavevectors could be missed, as could a weak one to a uniform strain.", "The Debye temperature is that of a Debye spectrum with the same mean frequency, and can lie far from the usual one, which rests on the sound waves.", "The dispersion's lines are in the reciprocal axes of the conventional cell, and run from Γ up to the wave that doubles the primitive cell. A point with * is interpolated, which is least sure for the lowest branches, and can make a real mode imaginary. At ζ = 0 the longitudinal modes have their shift for that direction. The moments make some equivalent directions unlike. Each line is only one of those, and its indices don't say which.", "Wavevectors q are in the reciprocal axes of the conventional cell.", "The remaining notes are on the crystal's structure and ground state.", "In our tests on five chlorides and bromides, the gap in r²SCAN with a U was up to 1.5 eV too narrow.", "r²SCAN+U+rVV10 can choose the wrong magnetic order, or give one to a crystal that really has none."], "values": {"has_imaginary_modes": false, "highest_frequency_cm-1": 293, "optical_frequencies_at_gamma_cm-1": [32, 32, 52, 52, 72, 74, 74, 76, 77, 77, 77, 77, 79, 79, 88, 90, 107, 107, 109, 111, 116, 116, 118, 118, 134, 145, 152, 199, 245, 246, 246, 248, 248], "highest_longitudinal_frequency_at_gamma_cm-1": 285, "frequencies_at_zone_boundary_cm-1": {"q = (0, 0, 1)": [12, 12, 29, 29, 42, 50, 52, 52, 71, 74, 74, 75, 75, 78, 78, 79, 79, 85, 107, 107, 109, 111, 112, 116, 116, 118, 118, 143, 146, 177, 203, 246, 246, 248, 248, 267], "q = (1/2, 1/2, 0)": [41, 45, 49, 50, 52, 58, 58, 60, 62, 62, 64, 66, 69, 69, 70, 87, 88, 92, 105, 122, 122, 142, 144, 144, 155, 157, 173, 174, 176, 190, 190, 190, 191, 191, 278, 293], "q = (1/2, 0, 1/2)": [42, 53, 55, 57, 58, 60, 60, 60, 62, 65, 70, 70, 80, 85, 85, 88, 95, 97, 114, 115, 118, 118, 118, 121, 125, 129, 146, 148, 178, 191, 192, 195, 242, 245, 251, 272]}, "dispersion_cm-1": {"(ζ, 0, 0)": {"ζ = 0": [0, 0, 0, 32, 32, 52, 52, 72, 73, 76, 77, 77, 77, 77, 79, 79, 80, 88, 90, 107, 107, 109, 111, 116, 116, 118, 134, 145, 152, 153, 199, 245, 246, 246, 248, 285], "ζ = 1/2*": [42, 53, 54, 57, 59, 60, 60, 60, 62, 65, 69, 71, 79, 85, 85, 88, 95, 97, 114, 115, 118, 118, 118, 121, 125, 129, 147, 147, 178, 191, 192, 195, 242, 244, 251, 272], "ζ = 1": [12, 12, 29, 29, 42, 50, 52, 52, 71, 74, 74, 75, 75, 78, 78, 79, 79, 85, 107, 107, 109, 111, 112, 116, 116, 118, 118, 143, 146, 177, 203, 246, 246, 248, 248, 267]}, "(ζ, ζ, 0)": {"ζ = 0": [0, 0, 0, 32, 32, 52, 52, 72, 73, 76, 77, 77, 77, 77, 79, 79, 80, 88, 90, 107, 107, 109, 111, 116, 116, 118, 134, 145, 152, 153, 199, 245, 246, 246, 248, 285], "ζ = 1/4*": [41, 42, 48, 52, 55, 60, 61, 65, 66, 66, 71, 71, 74, 83, 85, 87, 88, 91, 106, 116, 119, 126, 128, 131, 138, 143, 146, 147, 156, 168, 183, 205, 220, 221, 283, 288], "ζ = 1/2": [41, 45, 49, 50, 52, 58, 58, 60, 62, 62, 64, 66, 69, 69, 70, 87, 88, 92, 105, 122, 122, 142, 144, 144, 155, 157, 173, 174, 176, 190, 190, 190, 191, 191, 278, 293]}, "(0, 0, ζ)": {"ζ = 0": [0, 0, 0, 32, 32, 52, 52, 73, 73, 73, 76, 77, 77, 77, 77, 79, 79, 90, 94, 107, 107, 109, 111, 116, 116, 118, 118, 145, 145, 180, 199, 246, 246, 248, 248, 266], "ζ = 1/2*": [8, 8, 23, 31, 31, 52, 52, 64, 74, 74, 76, 76, 76, 78, 78, 79, 79, 82, 106, 107, 107, 109, 111, 116, 116, 118, 118, 144, 146, 178, 201, 246, 246, 248, 248, 267], "ζ = 1": [12, 12, 29, 29, 42, 50, 52, 52, 71, 74, 74, 75, 75, 78, 78, 79, 79, 85, 107, 107, 109, 111, 112, 116, 116, 118, 118, 143, 146, 177, 203, 246, 246, 248, 248, 267]}}, "density_of_states": {"bin_width_cm-1": 20, "percent_of_modes": [0, 2, 16, 20, 12, 10, 9, 9, 4, 6, 2, 2, 2, 3, 2]}, "mean_frequency_cm-1": 117, "mean_frequency_by_element_cm-1": {"Rb": 67, "Mn": 152, "Br": 83, "Cl": 147}, "debye_temperature_of_the_mean_frequency_K": 225, "widest_gap_cm-1": 0, "zero_point_energy_meV_per_atom": 21.8, "vibrational_free_energy_meV_per_atom": {"50 K": 20, "100 K": 13, "200 K": -14, "298 K": -54, "600 K": -219, "1000 K": -498}, "vibrational_entropy_J_per_K_mol_atoms": {"50 K": 7.7, "100 K": 18.8, "200 K": 33.8, "298 K": 43.2, "600 K": 60.4, "1000 K": 73.0}, "isochoric_heat_capacity_J_per_K_mol_atoms": {"50 K": 12.3, "100 K": 19.4, "200 K": 23.2, "298 K": 24.1, "600 K": 24.7, "1000 K": 24.9}, "isochoric_specific_heat_at_298_K_J_per_g_K": 0.411, "mean_on_site_force_constant_N_per_m": {"Rb": 25, "Mn": 84, "Br": 39, "Cl": 55}, "rms_displacement_along_one_axis_at_298_K_Å": {"Rb": 0.157, "Mn": 0.112, "Br": 0.153, "Cl": 0.147}, "rms_displacement_along_one_axis_at_0_K_Å": {"Rb": 0.056, "Mn": 0.05, "Br": 0.056, "Cl": 0.064}, "rms_displacement_by_axis_at_298_K_Å": {"Rb": {"c": 0.147, "perpendicular to c": 0.162}, "Mn": {"c": 0.119, "perpendicular to c": 0.108}, "Br": {"c": 0.116, "perpendicular to c": 0.168}, "Cl": {"c": 0.156, "perpendicular to c": 0.142}}}, "structure": {"cell": {"a": 5.044, "c": 26.771}, "sites": [["Rb", "2a", 0, 0, 0], ["Rb", "4e", 0, 0, 0.1779], ["Mn", "4e", 0, 0, 0.4046], ["Br", "4e", 0, 0, 0.3052], ["Cl", "2b", 0, 0, 0.5], ["Cl", "8g", 0, 0.5, 0.0921]], "relaxed_in": "r²SCAN+U+rVV10 (U = 1.7 eV on Mn)", "starting_structure": "a calculated one from the Alexandria database"}, "ground_state": {"method": "r²SCAN+U+rVV10", "program": "dft", "energy_above_hull_meV_per_atom": 0, "magnetic_order": "antiferromagnetic"}, "notes_on_the_results": {"notes": ["The zone's boundary is listed only where a wave doubles the cell. The softest mode there has 37% of its kinetic energy on Rb, 26% on Cl, 21% on Br and 16% on Mn, and moves the atoms mostly perpendicular to c.", "The spectrum has no gap wider than 6 cm⁻¹.", "The forces are those of its calculated antiferromagnetic order at 0 K."]}, "run_times": {"this_property": ["r²SCAN+U+rVV10 single point, 54 runs (spin-polarised): from 12 s (24 atoms, 36 k-points) to 2.8 min (48 atoms, 18 k-points) on 16 vCPUs, summing to 46 min.", "PBEsol+U single point (24 atoms, 24 k-points, spin-polarised): 58 s on 4 vCPUs (Intel Xeon).", "PBEsol+U single point (24 atoms, 64 k-points, spin-polarised): 48 s on 16 vCPUs (Intel Xeon).", "PBEsol+U relaxation (24 atoms, 24 k-points, spin-polarised, 4 steps): 18 s on 16 vCPUs (Intel Xeon).", "PBEsol+U single point with band energies, 2 runs (24 atoms, 64 k-points, spin-polarised): 31 s (bands at 11 k-points) and 41 s (bands at 34 k-points) on 16 vCPUs (Intel Xeon).", "PBEsol+U DFPT permittivity and Born charges with their ground state (24 atoms, 24 k-points, further k-points of its own for the field's response, spin-polarised): 47 s on 16 vCPUs (Intel Xeon).", "phonopy, phonon spectrum and thermal properties from given force constants (12 atoms): 2 s on 4 vCPUs (AMD EPYC).", "phonopy, phonon density of states from given force constants (12 atoms): 2 s on 4 vCPUs (AMD EPYC).", "phonopy, phonon dispersion from given force constants (12 atoms): 1 s on 4 vCPUs (AMD EPYC).", "Together these used 13 vCPU-hours."]}}